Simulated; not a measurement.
{"formula": "La2O2(CO3)", "space_group": "Ama2", "property": "relaxed structure and formation energy", "method": {"name": "r²SCAN", "program": "dft", "known_error": "On oxides and halides in our tests, it missed measured formation enthalpies by 0.07 eV per atom and volumes by 1% on average. Its competing phases and elements may have used any of our builds. Put on one zero, their energies agreed within 0.13 meV per atom in nine of ten, but about one magnetic run in fifty ended in another state."}, "notes": ["A learned potential took the relaxation's first steps, and DFT finished it. No distortion of lower symmetry was looked for, except any that an order of spins or orbitals brings, so the crystal may be unstable against one.", "The hull is built from a list of measured and predicted phases of these elements, in the same method. Most of those were relaxed by a learned potential and then loosely by DFT, which in a few left the potential's cell as it was.", "A label such as O1 counts that element's sites, in the structure's order.", "The formation energy is relative to double hcp La, graphite and O₂ molecules.", "The relaxed crystal is itself among the listed phases, one from the Materials Project.", "The gap in r²SCAN is typically 20 to 30% too narrow, by our tests."], "caution": "Some of these results are doubtful; see the notes after them.", "values": {"formation_energy_eV_per_atom": -3.026, "energy_above_hull_meV_per_atom": 23, "cohesive_energy_eV_per_atom": 6.74, "band_gap_eV": 4.37, "gap_is_direct": true, "least_direct_gap_eV": 4.37, "density_g_per_cm3": 5.33, "volume_Å3_per_atom": 14.41, "magnetic_order": "none", "dimensions_of_bonding": 3, "is_polar": true, "nearest_neighbours_Å": {"C–O": 1.28, "La–O": 2.42}, "neighbours": {"La": "8 O at 2.42 to 2.80 Å [distorted LaO₈ cube]", "C": "3 O (1 at 1.28 and 2 at 1.29 Å)", "O1": "1 C at 1.28 Å and 2 La at 2.54 Å", "O2": "4 La (1 at 2.42 and 3 at 2.44 Å)", "O3": "1 C at 1.29 Å and 3 La (1 at 2.65, 1 at 2.67 and 1 at 2.80 Å)"}, "shortest_distances_of_other_pairs_Å": {"La–C": 3.09, "La–La": 3.85}, "lowest_mixture_of_other_formulas": [{"formula": "La2(CO3)3", "space_group": "I2_13", "share_of_atoms": 0.583, "formation_energy_eV_per_atom": -2.454, "structure_is_from": "our own calculations"}, {"formula": "La2O3", "space_group": "P-3m1", "share_of_atoms": 0.417, "formation_energy_eV_per_atom": -3.683, "structure_is_from": "the Materials Project"}], "energy_above_that_mixture_meV_per_atom": -61}, "structure": {"cell": {"a": 16.006, "b": 7.002, "c": 4.115}, "sites": [["La", "8c", 0.0953, 0.1672, 0], ["C", "4b", 0.25, 0.0358, 0.3905], ["O", "4b", 0.25, 0.1223, 0.1177], ["O", "8c", 0.0568, 0.3325, 0.5013], ["O", "8c", 0.179, 0.4941, 0.0213]], "relaxed_in": "r²SCAN", "before_relaxation": {"source": "a calculated one from the Materials Project", "space_group": "Ama2", "cell": {"a": 15.98, "b": 7.073, "c": 4.146}, "sites": [["La", "8c", 0.0947, 0.1664, 0], ["C", "4b", 0.25, 0.0338, 0.3976], ["O", "4b", 0.25, 0.1229, 0.1265], ["O", "8c", 0.0569, 0.3327, 0.5008], ["O", "8c", 0.1782, 0.4913, 0.0264]]}}, "notes_on_the_results": {"notes": ["Through its 8 O, La shares edges with 9 La and 1 C, and corners with 1 La and 2 C. Through its 3 O, C shares edges with 2 La, and corners with 4 La.", "The crystal lies 23 meV per atom above another structure of this formula, one from the Materials Project in space group C2/c. That structure has a formation energy of −3.049 eV per atom and 14.4 Å³ per atom, and is listed with 48 atoms in its primitive cell. On its own mesh of k-points, that structure's gap is 4.4 eV in r²SCAN. The Materials Project or the COD lists a sample in that space group.", "No moments survive from a start with parallel spins.", "The band gap is direct, at a point near k = (0, 0, 0.66). Here k is in the reciprocal axes of the conventional cell."]}, "run_times": {"relaxation_and_ground_state": ["r²SCAN single point, 2 runs (16 atoms): 16 s (48 k-points, spin-polarised) and 28 s (200 k-points) on 4 vCPUs (AMD EPYC).", "r²SCAN relaxation (16 atoms, 48 k-points, 6 steps): 25 s on 4 vCPUs (AMD EPYC).", "r²SCAN single point with band energies (16 atoms, 48 k-points, bands at 83 k-points): 11 s on 16 vCPUs (AMD EPYC).", "r²SCAN single point with band energies, 2 runs (16 atoms, 48 k-points): 17 s (bands at 23 k-points) and 20 s (bands at 29 k-points) on 4 vCPUs (AMD EPYC).", "Together these used 10 vCPU-minutes."]}}